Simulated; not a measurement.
{"formula": "CaNiSi2", "space_group": "P6_3/mmc", "property": "relaxed structure and formation energy", "method": {"name": "r²SCAN", "program": "dft", "known_error": "On alloys and other crystals with few anions or none in our tests, it missed measured formation enthalpies by 0.05 eV per atom and volumes by 1.5% on average. Its competing phases and elements may have used any of our builds. Put on one zero, their energies agreed within 0.13 meV per atom in nine of ten, but about one magnetic run in fifty ended in another state."}, "notes": ["A learned potential took the relaxation's first steps, and DFT finished it. No distortion of lower symmetry was looked for, except any that an order of spins or orbitals brings, so the crystal may be unstable against one.", "The hull is built from a list of measured and predicted phases of these elements, in the same method. Most of those were relaxed by a learned potential and then loosely by DFT, which in a few left the potential's cell as it was.", "In our tests the cohesive energies of 22 transition metals missed by 0.4 eV per atom on average, and a compound carries its elements' errors in proportion.", "The states at the Fermi level are averaged over about 0.1 eV.", "The formation energy is relative to fcc Ca, ferromagnetic fcc Ni and diamond Si."], "values": {"formation_energy_eV_per_atom": -0.599, "energy_above_hull_meV_per_atom": 14, "cohesive_energy_eV_per_atom": 4.62, "band_gap_eV": 0.0, "states_at_fermi_level_per_eV_per_atom": 0.3, "unenhanced_sommerfeld_coefficient_mJ_per_K2_per_mol_of_atoms": 0.71, "density_g_per_cm3": 3.73, "volume_Å3_per_atom": 17.23, "magnetic_order": "none", "dimensions_of_bonding": 3, "is_polar": false, "nearest_neighbours_Å": {"Ni–Si": 2.32, "Ca–Si": 3.01}, "neighbours": {"Ca": "8 Si (6 at 3.01 and 2 at 3.33 Å)", "Ni": "6 Si at 2.32 Å", "Si": "3 Ni at 2.32 Å, 3 Si at 2.58 Å and 4 Ca (3 at 3.01 and 1 at 3.33 Å)"}, "shortest_distances_of_other_pairs_Å": {"Ca–Ni": 3.48, "Ca–Ca": 3.86, "Ni–Ni": 3.86}, "lowest_mixture_of_other_formulas": [{"formula": "Ca4Ni5Si10", "space_group": "Immm", "share_of_atoms": 0.528, "formation_energy_eV_per_atom": -0.585, "structure_is_from": "our own calculations"}, {"formula": "Ca2NiSi3", "space_group": "Fmmm", "share_of_atoms": 0.333, "formation_energy_eV_per_atom": -0.604, "structure_is_from": "Alexandria"}, {"formula": "CaNi2Si2", "space_group": "I4/mmm", "share_of_atoms": 0.139, "formation_energy_eV_per_atom": -0.653, "structure_is_from": "the Materials Project"}], "energy_above_that_mixture_meV_per_atom": 2}, "structure": {"cell": {"a": 3.856, "c": 10.703}, "sites": [["Ca", "2c", "1/3", "2/3", 0.25], ["Ni", "2a", 0, 0, 0], ["Si", "4f", "1/3", "2/3", 0.5612]], "relaxed_in": "r²SCAN", "before_relaxation": {"source": "a calculated one from the Alexandria database", "space_group": "P6_3/mmc", "cell": {"a": 3.896, "c": 10.628}, "sites": [["Ca", "2c", "1/3", "2/3", 0.25], ["Ni", "2a", 0, 0, 0], ["Si", "4f", "1/3", "2/3", 0.5616]]}}, "notes_on_the_results": {"notes": ["The crystal lies 14 meV per atom above another structure of this formula, one built by analogy with a form of CaNiGe₂, in space group Cmcm. That structure has a formation energy of −0.613 eV per atom and 16.7 Å³ per atom, and is listed with 8 atoms in its primitive cell. On its own mesh of k-points, that structure's gap is zero in r²SCAN.", "No lower state came from starting with parallel or opposed spins."]}, "run_times": {"relaxation_and_ground_state": ["The learned potential PET-OMat, first guess at the structure, which DFT may not use (8 atoms): 11 s on 4 vCPUs (AMD EPYC).", "r²SCAN single point, 9 runs: from 7 s (8 atoms, 324 k-points, light settings) to 25 s (16 atoms, 162 k-points, spin-polarised, light settings) on 4 vCPUs (Intel Xeon), summing to 1.8 min.", "r²SCAN single point, 2 runs (16 atoms, 200 k-points, spin-polarised, light settings): 6 to 8 s each on 16 vCPUs (AMD EPYC).", "r²SCAN relaxation (8 atoms, 400 k-points, 5 steps): 14 s on 4 vCPUs (Intel Xeon).", "r²SCAN single point with band energies (8 atoms, 400 k-points, bands at 152 k-points): 15 s on 4 vCPUs (Intel Xeon).", "Together these used 14 vCPU-minutes."]}}